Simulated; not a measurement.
{"formula": "CuBS2", "space_group": "I-42d", "property": "point defect", "of": {"defect": "S vacancy"}, "method": {"name": "HSE06 supercell at one k-point, with the atoms held where r²SCAN left them after a search in PBEsol, and corrected for its size", "program": "VASP 6.6.1, with our DFT code for the band gap and the permittivities, and pydefect 0.10.1 for the correction", "known_error": "Seven anion vacancies' levels were 0.5 eV from measured ones on average."}, "notes": ["Charges from +2 to −2 were calculated, in a supercell of 64 atoms whose images lie 10.0 Å apart. There, at one mean-value k-point, away from Γ, VASP relaxed 14 defect structures with PBEsol, and then, with r²SCAN, the best at each charge that the defect held. A relaxation stops, often at its first step in the second functional, once it is predicted to gain under 4 meV more in the first or 8 meV in the second, and that gain is counted. One that runs out of steps may have up to 50 meV left. The size correction (after Kumagai and Oba) uses a static permittivity of 9.0 to 9.2 by axis.", "The remaining notes are on the crystal's structure and ground state.", "r²SCAN puts Cu's and Ag's filled d levels too high, so such a compound's gap is typically 0.6 to 1.1 eV too narrow, and can close."], "caution": "Some of these results are doubtful; see the notes after them.", "values": {"host_band_gap_eV": 2.77, "stable_charges": [2, 0, -1, -2], "further_charges_may_be_stable": true, "transition_levels": [{"charges": "+2/0", "above_valence_band_eV": 0.84, "below_conduction_band_eV": 1.92}, {"charges": "0/-1", "above_valence_band_eV": 1.39, "below_conduction_band_eV": 1.37}, {"charges": "-1/-2", "above_valence_band_eV": 2.23, "below_conduction_band_eV": 0.54}]}, "structure": {"cell": {"a": 4.988, "c": 9.042}, "sites": [["Cu", "4a", 0, 0, 0], ["B", "4b", 0, 0, 0.5], ["S", "8d", 0.303, 0.25, 0.125]], "relaxed_in": "r²SCAN", "starting_structure": "a calculated one from the Materials Project"}, "ground_state": {"method": "r²SCAN", "program": "our DFT code", "energy_above_hull_meV_per_atom": 0, "magnetic_order": "none"}, "notes_on_the_results": {"notes": ["VASP then ran HSE06 on five of the defect's structures and on the perfect cell, with the atoms held. Those are the states that were stable in r²SCAN or might become so, and the hybrid hasn't tested any other charge. The valence-band top is the perfect cell's highest level, moved by r²SCAN's step from its k-point to the true top, and the gap of 2.8 eV is HSE06's by our DFT code.", "As the Fermi level rises through the gap, the defect's charge goes from +2 to 0, then −1, then −2. (+2/0) lies 0.84 eV above the valence-band top and 1.92 eV below the conduction-band bottom. It takes more than one electron at once (negative U), and there the charge +1 lies 0.22 eV higher. (0/−1) lies 1.39 eV above the valence-band top and 1.37 eV below the conduction-band bottom. (−1/−2) lies 2.23 eV above the valence-band top and 0.54 eV below the conduction-band bottom.", "Counting from the valence-band top, the study from r²SCAN's energies, in the same gap, has (+2/0) at 0.77 eV; (0/−1) at 1.56 eV; (−1/−2) at 2.29 eV.", "At a charge of +2, its 2 nearest B (at first 1.95 Å away) move about 0.65 Å outwards, and its 2 nearest Cu (at first 2.26 Å away) move about 0.3 Å outwards. At a charge of 0, one Cu atom nearby moves 1.8 Å towards the site, and then has 2 B at 2.16 Å and 2 Cu at 2.37 to 2.89 Å. At a charge of −1, with one unpaired electron and 65% of the atoms' spin on one Cu and two B, one Cu atom nearby moves 1.9 Å, into the empty site, and then has 2 B at 2.06 to 2.10 Å and 2 Cu at 2.32 to 2.88 Å, while one other Cu atom moves 1.0 Å towards the site. At a charge of −2, one Cu atom nearby moves 2.2 Å, into the empty site, and then has 2 B at 1.96 Å and 1 Cu at 2.26 Å.", "At a charge of −1 and −2 it has in effect become Cu on S's site beside a vacancy of Cu. No barrier to that change was calculated, so a plain vacancy may persist, with other levels. Only the nearest neighbours are listed, so longer bonds may be left out.", "The study in r²SCAN has these doubts, which the hybrid hasn't tested. With the Fermi level at the conduction-band bottom, B on S's site and a distant vacancy of B together cost 2.7 eV less, so there this vacancy may turn into such a pair.", "HSE06 often makes so wide a gap too narrow, by a few tenths of an eV or, in the widest, by over 2 eV, so levels may lie further from one edge or both than is given, and one just inside the true gap may be missed."]}, "run_times": {"this_property": ["Our DFT code, r²SCAN single point (8 atoms, 75 k-points): 4 s on 4 vCPUs (AMD EPYC).", "Our DFT code, HSE06 single point with band energies (8 atoms, 75 k-points, bands at 2 k-points): 20 s on 16 vCPUs (AMD EPYC).", "Our DFT code, r²SCAN single point with band energies (8 atoms, 6×6×6 k-mesh, bands at 4 k-points): 6 s on 4 vCPUs (AMD EPYC).", "Our DFT code, r²SCAN DFPT Γ-point phonons, permittivity and Born charges with their ground state (8 atoms, 128 k-points, 128-point k-mesh for the density and further k-points of its own for the field's response): 12 s on 16 vCPUs (AMD EPYC).", "pydefect, finite-size charge corrections, 19 runs: 2 to 3 s each on 4 vCPUs (AMD EPYC), summing to 55 s.", "Its runs, timed or not, include those on the perfect crystal, and the semilocal search for the defect's structures."]}}